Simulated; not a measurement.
{"title": "H• breaking the last Ge–Si back bond of (*Si)GeH₃, from the Ge side, on Si(111), with one H on each top Si atom", "sort": "a radical's attack on the last back bond", "process": "chemical etching, by neutral molecules or atoms in a vacuum, with no ions, light or solvent", "equation": "(*Si)GeH₃ + H(g) → *Si• + GeH₄(g)", "notation": "A star marks an atom that is bound to the rest of the solid, a dot a dangling bond, and (g) one molecule or atom in the gas.", "surface": "Si(111), with one H on each top Si atom. In place of one H, a further Ge atom with H, H and H was bound to the surface.", "molecules": ["H, hydrogen atom"], "series": [{"series": "A radical breaks one of a surface atom's bonds (the etchant: H; the surface: Si(111), with one H on each top Si atom; the site: 1; the bond: to *Si (a back bond); the atom's bonds to the solid: 1; the atom that the radical attacks: the reacting one; the added atom: Ge)", "what_changes": "the atom's end groups", "here": "H₃"}], "method": {"slab": "The slab was cut from the bulk crystal, with 3 bilayers and an H-capped back. The lowest bilayer and its H are held. For this record DFT relaxed all but the 27 held atoms of the slab's 75 (GeSi₅₄H₂₀), in a periodic cell of 11.53 by 11.53 Å at 120° (1.15 nm²) that is 27.5 Å high. The cell's sides and the held atoms' places were set beforehand, with our DFT code, another plane-wave PAW code.", "dft": "Plane-wave PAW DFT in VASP 6.6.1, with a cutoff of 500 eV, a 2×2 mesh of k-points shifted from Γ by 0.5 and 0.5 of a step, Gaussian smearing of 0.01 eV and a dipole correction. Each gas is one molecule in a box, at the same cutoff. The PAW datasets are VASP's Ge_d, H_GW and Si, whose projectors are applied in real space on slabs. Structures were converged on r²SCAN+rVV10's own forces, to 0.03 eV/Å unless a doubt says otherwise, by our optimiser, in which a learned potential only chooses the next point. Each energy is then a single point from a fresh start, with its total moment held at a whole number. Where a closed shell on a slab had orbitals that polarise easily, or a narrow gap, a start with opposed moments was tried too, and a triplet if that won, if the gap was narrow or, in r²SCAN+rVV10, if one atom had filled and empty levels close together. A molecule with a small gap was tried at other total moments. Other methods began from r²SCAN+rVV10's moments, and on a slab kept an open shell's total. The lowest state is given, and that search can miss a lower one. The values in HSE06-D3(BJ), rev-vdW-DF2 and RPBE are such single points on r²SCAN+rVV10's structures, and not those methods' own minima or saddles. RPBE has no dispersion term, so can put a state that dispersion binds, as it does a large adsorbed molecule, far too high. Short launches in RPBE start each run, seed its spins, and print the charges of r²SCAN+rVV10's orbitals, which they then hold still. Their energies and forces, of which VASP can warn, aren't used. HSE06's exact exchange is on VASP's coarser grid (PRECFOCK = Fast), which by an estimate puts about 1% of such cases off by 0.02 to 0.05 eV, or over 10% of a small value.", "search": "Paths were searched with the potential PET-MAD (PET-MAD-S 1.6, learned from r²SCAN without spin), with D3(BJ) added. From 1 choice of reacting atoms it relaxed 80 poses with the bonds half made, tried to climb from 3 of them to saddles, and drove the bonds from 10 other starts, and found 10 paths, repeats included. 2 of the lowest paths were then tried in DFT. The record gives one that runs downhill from the gas if there is one, and otherwise the lowest, preferring those without side reactions. A lower path, or another reaction altogether, may exist. Any barrier between the gas and the path's start wasn't searched for in DFT. Beside those counts, a second search from 22 new starts, with another learned potential, offered DFT one further path. Paths that begin after some other reaction were refused. The lowest product was also sought by a second search, from new starts.", "clusters": "A value “on a cluster” is the slab's in HSE06-D3(BJ), plus the named method's less HSE06-D3(BJ)'s on H13GeSi4, which is cut from each structure around the reacting atoms, with H on its 9 cut bonds. A gas is its own cluster. Those runs are PySCF's, all-electron and scalar-relativistic (X2C), with density fitting and no counterpoise correction. The functionals are in x2c-TZVPPall with added diffuse functions, and the VV10 and rVV10 terms are evaluated on densities that were converged without them. CCSD(T) is on restricted Hartree–Fock orbitals in x2c-TZVPPall, with a frozen core, and without the empty natural orbitals that MP2 and HSE06 hardly fill. MP2 adds those orbitals and the step to x2c-QZVPPall with diffuse functions, without extrapolating. Whatever the cluster leaves out, such as most of a molecule's binding by dispersion, stays the hybrid's. As a test of the cut, the change from r²SCAN+rVV10 to HSE06-D3(BJ) in the reaction energy differs by 0.02 eV between cluster and slab, or 2% of that value. In six steps of deposition, ωB97M-V's values on a cluster lay a mean 0.07 eV (6%) from its values on the whole slab in our DFT code, mostly binding more, and 0.19 eV (25%) for one adsorption.", "zero_point_terms": "They are harmonic, from the vibrations of 9 atoms at and around the reacting bonds, with all the others held. DFT's are from central differences of 0.03 Å, which soften the turning of an X–H, so that a free H₂'s or HF's reads up to about 200i cm⁻¹. "}, "known_errors": ["For five abstractions of H from silanes and germane by H or Br atoms in the gas, whose measured activation energies are 0.03 to 0.22 eV, r²SCAN+rVV10 and HSE06-D3(BJ) gave no barrier, and CCSD(T) on r²SCAN+rVV10's paths was 67% too low, so all missed our mark. The highest step of one atom's removal didn't predict the measured activation energies of eight whole etches of Si and SiO₂, and missed our mark. Three of those, all by halogens or their atoms, had a stage for which no path to a stable product was found, and the other five were off by 0.8 eV on average (about 80%). These checks, and any counts of repeated searches, are from calculations in our DFT code, another code. The quickest 26 of 28 steps that were searched afresh in both codes had the same sort of outcome, though in one a search found only a part of the path. Their r²SCAN+rVV10 barriers and other energies differed by a mean 0.018 eV (under 2%), and by at most 0.05 eV but for two reaction energies (0.13 and 0.28 eV), whose searches probably found different products. The other 2 weren't compared.", "In a random 44 steps with a whole barrier, a harder search from another seed moved that by a mean 0.04 eV (3%), and lowered no highest saddle by over 0.05 eV, but in two it found only a barrier 0.3 or 0.5 eV (5 or 48%) higher. Of eight with a partial or stray path, it lowered one by 1.05 eV (75% of those barriers' mean). Of 11 with no barrier, it gave a saddle in one. ", "Energies are electronic ones, extrapolated to no smearing, with no zero-point, thermal or entropy terms and no spin–orbit coupling. They hold for this slab and coverage, and the slab's size wasn't varied for this case."], "doubts": ["Semilocal DFT spreads an unpaired electron too widely, which usually lowers a radical's barriers, and can remove them."], "reacting_bonds": {"mechanism_searched": "The radical binds to the reacting Ge atom, and the bond parts. An attack on the bond's other atom is another step.", "site_and_mechanism": "directly", "bonds_to_form": ["Ge72–H76"], "bonds_to_break": ["Ge72–Si46"]}, "outcome": "No barrier was found along this path. DFT followed it downhill to the reacted state. It starts 0.06 eV below the reactants apart, with the gas's nearest atom 2.5 Å from one of the surface's. That took a rough scan of the bonds' lengths out of a shallow minimum, which rose by no more than 0.01 eV. The step's largest rise is from the path's end to the products apart.", "values": [{"quantity": "barrier from the path's start to its end", "definition": "No saddle was found, in r²SCAN+rVV10. The other methods didn't test that.", "eV": {"r²SCAN+rVV10": 0.0}}, {"quantity": "largest rise", "definition": "Each method's own largest rise from one state to a later one, between the reactants and the products, among the states that it calculated. In r²SCAN+rVV10 it's from the path's end to the products apart.", "eV": {"r²SCAN+rVV10": 0.18, "CCSD(T) on a cluster": 0.22, "HSE06-D3(BJ)": 0.29, "rev-vdW-DF2": 0.21, "RPBE": 0.07, "ωB97M-V on a cluster": 0.24}, "agreement": "The slab's 3 methods with dispersion span 0.11 eV, or 61% of r²SCAN+rVV10's value.", "zero_point_term_to_add_eV": {"r²SCAN+rVV10": -0.02}}, {"quantity": "adsorption energy", "definition": "The energy of the path's start less that of the reactants apart. It's negative where the gas binds, before it reacts. Only places near the reacting sites were searched.", "eV": {"r²SCAN+rVV10": -0.06, "CCSD(T) on a cluster": 0.05, "HSE06-D3(BJ)": 0.01, "rev-vdW-DF2": -0.06, "RPBE": 0.07, "ωB97M-V on a cluster": 0.08}, "agreement": "The slab's 3 methods with dispersion lie on both sides of zero, and span 0.07 eV. RPBE, without dispersion, has the opposite sign to r²SCAN+rVV10. CCSD(T) on a cluster has the opposite sign to r²SCAN+rVV10. ωB97M-V on a cluster has the opposite sign to r²SCAN+rVV10.", "zero_point_term_to_add_eV": {"r²SCAN+rVV10": 0.02}}, {"quantity": "reaction energy", "definition": "The energy of the products apart less that of the reactants apart. It's negative where the step releases energy. The surface after was relaxed from this path's end, and may not be in its lowest form.", "eV": {"r²SCAN+rVV10": -0.83, "CCSD(T) on a cluster": -0.78, "HSE06-D3(BJ)": -0.66, "rev-vdW-DF2": -0.89, "RPBE": -1.17, "ωB97M-V on a cluster": -0.75}, "agreement": "The slab's 3 methods with dispersion agree on the sign, and span 0.23 eV, or 28% of r²SCAN+rVV10's value. RPBE, without dispersion, has the same sign as r²SCAN+rVV10.", "zero_point_term_to_add_eV": {"r²SCAN+rVV10": 0.17}}, {"quantity": "reaction energy before anything leaves", "definition": "The energy of the path's end less that of the reactants apart.", "eV": {"r²SCAN+rVV10": -1.01, "CCSD(T) on a cluster": -1.0, "HSE06-D3(BJ)": -0.95, "rev-vdW-DF2": -1.1, "RPBE": -1.1, "ωB97M-V on a cluster": -0.99}, "agreement": "The slab's 3 methods with dispersion agree on the sign, and span 0.15 eV, or 15% of r²SCAN+rVV10's value. RPBE, without dispersion, has the same sign as r²SCAN+rVV10.", "zero_point_term_to_add_eV": {"r²SCAN+rVV10": 0.18}}, {"quantity": "desorption energy of what leaves", "definition": "The energy of the products apart less that of the path's end. It includes the surface's relaxation afterwards, and no barrier to it was searched for.", "eV": {"r²SCAN+rVV10": 0.18, "CCSD(T) on a cluster": 0.22, "HSE06-D3(BJ)": 0.29, "rev-vdW-DF2": 0.21, "RPBE": -0.07, "ωB97M-V on a cluster": 0.24}, "agreement": "The slab's 3 methods with dispersion agree on the sign, and span 0.11 eV, or 61% of r²SCAN+rVV10's value. RPBE, without dispersion, has the opposite sign to r²SCAN+rVV10.", "zero_point_term_to_add_eV": {"r²SCAN+rVV10": -0.02}}], "notes": ["A separate search over sites and conformers found no product of this equation alone that lies more than 0.05 eV below this path's."], "states": {"about": "All of these are r²SCAN+rVV10's, unless a key names another method. An atom's number is its place in the cell, and a bonded neighbour is any atom within about 1.3 times the sum of the covalent radii, which at a saddle can be a mere contact. Energies count from the surface before the step, with any arriving gas far away. Stiff vibrations are the harmonic ones above 1300 cm⁻¹, of the atoms around the reacting bonds alone. An atom's moment is that within its Voronoi cell. A slab's gap and edges are those of the whole thin slab at its k-points, surface states and underside included, so they aren't the material's own. Those points omit Γ, so they can overstate even the slab's gap, and serve only to compare states. Where a molecule has no bound empty level, its LUMO is a state of its box. The dipole is the whole cell's, and is positive where its positive end is on top. Bader's charges are left out where their basins were doubtful, and on a slab with covalent bonds between like atoms, where their signs can mislead. Hirshfeld's are on another scale, and are usually several times smaller. ", "in_order": [{"state": "the surface before the step", "is": "a minimum", "lengths_Å": {"Ge72–Si46": 2.38}, "stiff_vibrations_per_cm": [2116, 2134, 2135], "bonded_neighbours_Å": {"Si46": "Si43 2.35, Si37 2.35, Si45 2.35, Ge72 2.38", "Ge72": "H73 1.53, H75 1.53, H74 1.53, Si46 2.38"}, "hirshfeld_charges_e": {"Si46": 0.01, "Ge72": 0.17}, "gap_eV": {"r²SCAN+rVV10": 1.43, "HSE06-D3(BJ)": 1.85}, "band_edges_from_the_vacuum_eV": {"r²SCAN+rVV10": {"highest_filled": -5.06, "lowest_empty": -3.62}, "HSE06-D3(BJ)": {"highest_filled": -5.29, "lowest_empty": -3.43}}, "dipole_e_Å": 0.0}, {"state": "the arriving gas", "is": "an atom of H", "bonded_neighbours_Å": {"H76": "none"}, "hirshfeld_charges_e": {"H76": 0.0}, "moments_muB": {"molecule": 1.0, "H76": 1.0}}, {"state": "the path's start", "is": "a minimum", "energy_eV": -0.06, "lengths_Å": {"Ge72–H76": 2.55, "Ge72–Si46": 2.39}, "stiff_vibrations_per_cm": [2115, 2135, 2136], "bonded_neighbours_Å": {"Si46": "Si37 2.35, Si45 2.35, Si43 2.35, Ge72 2.39", "Ge72": "H73 1.53, H75 1.53, H74 1.53, Si46 2.39", "H76": "none"}, "hirshfeld_charges_e": {"Si46": 0.01, "Ge72": 0.15, "H76": 0.01}, "moments_muB": {"cell": 1.0, "H76": 0.89}, "gap_eV": {"r²SCAN+rVV10": 1.43, "HSE06-D3(BJ)": 1.85}, "dipole_e_Å": -0.05}, {"state": "the path's end", "is": "a minimum", "energy_eV": -1.01, "lengths_Å": {"Ge72–H76": 1.53, "Ge72–Si46": 3.72}, "stiff_vibrations_per_cm": [2133, 2151, 2158, 2158], "bonded_neighbours_Å": {"Si46": "Si37 2.33, Si45 2.33, Si43 2.33", "Ge72": "H73 1.52, H74 1.52, H75 1.52, H76 1.53", "H76": "Ge72 1.53"}, "hirshfeld_charges_e": {"Si46": 0.03, "Ge72": 0.23, "H76": -0.06}, "moments_muB": {"cell": 1.0, "Si46": 0.61}, "gap_eV": {"r²SCAN+rVV10": 1.13, "HSE06-D3(BJ)": 1.5}, "dipole_e_Å": 0.02}, {"state": "the surface after the step", "is": "a minimum", "bonded_neighbours_Å": {"Si46": "Si37 2.33, Si45 2.33, Si43 2.33"}, "hirshfeld_charges_e": {"Si46": 0.02}, "moments_muB": {"cell": 1.0, "Si46": 0.67}, "gap_eV": {"r²SCAN+rVV10": 1.11, "HSE06-D3(BJ)": 1.5}, "band_edges_from_the_vacuum_eV": {"r²SCAN+rVV10": {"highest_filled": -5.06, "lowest_empty": -3.95}, "HSE06-D3(BJ)": {"highest_filled": -5.3, "lowest_empty": -3.79}}, "dipole_e_Å": 0.0}, {"state": "the leaving gas", "is": "a molecule of GeH₄", "lengths_Å": {"Ge72–H76": 1.52}, "stiff_vibrations_per_cm": [2155, 2171, 2172, 2172], "bonded_neighbours_Å": {"Ge72": "H74 1.52, H75 1.52, H76 1.52, H73 1.52", "H76": "Ge72 1.52"}, "hirshfeld_charges_e": {"Ge72": 0.25, "H76": -0.06}, "homo_lumo_gap_eV": {"r²SCAN+rVV10": 8.39, "HSE06-D3(BJ)": 8.63}}]}, "structures": {"about": "Positions in Å of the reacting groups and the atoms that hold them, with the vacuum along +z. The minima and saddles are r²SCAN+rVV10's. The slab is periodic in its plane, so two bonded atoms may be printed a cell apart.", "the path's start": "Si37 5.77 5.55 13.76; Si43 1.92 5.55 13.76; Si45 3.84 2.22 13.77; Si46 3.85 4.44 14.53; Ge72 3.86 4.46 16.92; H73 2.72 3.59 17.46; H74 5.19 3.91 17.42; H75 3.68 5.89 17.41; H76 3.99 4.51 19.47", "the path's end": "Si37 5.78 5.55 13.77; Si43 1.92 5.55 13.77; Si45 3.85 2.21 13.77; Si46 3.85 4.44 14.44; Ge72 3.83 4.45 18.16; H73 2.60 3.70 17.66; H74 5.09 3.76 17.64; H75 3.79 5.89 17.66; H76 3.85 4.44 19.69"}, "run_times": ["relaxations with the learned potential PET-MAD and D3(BJ) (75 atoms): 32 s on 8 vCPUs (AMD EPYC).", "search for the step's paths with the learned potential PET-MAD and D3(BJ) (76 atoms): 240 s on 16 vCPUs (AMD EPYC).", "starts for a second search with the learned potential PET-MAD and D3(BJ) (76 atoms): 92 s on 8 vCPUs (AMD EPYC).", "searches for saddles and their ends with a learned potential, and not DFT (76 atoms): 8 s on one shared H100.", "single points on a second search's paths with the learned potential PET-MAD and D3(BJ) (76 atoms): 37 s on 4 vCPUs (AMD EPYC).", "search for the lowest product with the learned potential PET-MAD and D3(BJ) (76 atoms): 57 s on 16 vCPUs (AMD EPYC).", "first guesses at the step's saddles with the learned potential PET-MAD and D3(BJ) (76 atoms): 77 s on 16 vCPUs (Intel Xeon).", "relaxations with a learned potential, and not DFT (71 atoms): 4 s on one shared H100.", "checks of the proposed structures with the learned potential PET-MAD and D3(BJ) (76 atoms): 26 s on 8 vCPUs (AMD EPYC).", "single points of a molecule or a capped cluster in HSE06-D3(BJ), ωB97M-V, r²SCAN+rVV10, in a triple-zeta basis, in PySCF, 6 runs (1 to 18 atoms): 7 to 295 s each on 8 vCPUs (AMD EPYC, Intel Xeon).", "CCSD(T) of a molecule or a capped cluster in a triple-zeta basis, with MP2 in a quadruple-zeta one, in PySCF, 3 runs (1 to 17 atoms): 4 to 222 s each on 8 vCPUs (AMD EPYC, Intel Xeon).", "CCSD(T) of a molecule or a capped cluster in a triple-zeta basis, with MP2 in a quadruple-zeta one, in PySCF, 3 runs (13 to 18 atoms): 238 to 1,429 s each on 16 vCPUs (AMD EPYC, Intel Xeon)."]}